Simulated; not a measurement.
{"formula": "Co4ZnGa3", "space_group": "P4/mmm", "property": "magnetic moments under pressure", "method": {"name": "r²SCAN, from cells of slightly less and more volume with the shape and atoms relaxed, at 0 K", "program": "dft", "known_error": "In our tests of r²SCAN on three strongly magnetic metals, the net moment's fall with pressure was within 12% of the measured one in two of them, but three times too small in YFe₂, and in 29 crystals whose d ln m/d ln V was 1 or more, another meta-GGA found no magnetic order in half, and typically differed by a factor of two in the rest."}, "notes": ["The remaining notes are on the crystal's structure and ground state.", "r²SCAN puts the magnetic metals Cr, Fe and Co too low in energy beside many of their compounds, so one that has been made can seem unstable, most of all where that element is among its competing phases.", "r²SCAN can give a metal moments that are too large, or that the real one lacks, and can choose the wrong order."], "caution": "The crystal's structure or ground state is in some doubt; see the notes after the results.", "structure": {"cell": {"a": 2.883, "c": 11.263}, "sites": [["Co", "2g", 0, 0, 0.1284], ["Co", "2g", 0, 0, 0.3759], ["Zn", "1c", 0.5, 0.5, 0], ["Ga", "1d", 0.5, 0.5, 0.5], ["Ga", "2h", 0.5, 0.5, 0.2478]], "relaxed_in": "r²SCAN", "starting_structure": "a calculated one from the Alexandria database"}, "values": {"log_moment_slope_with_log_volume": 4.09, "hydrostatic_bulk_modulus_GPa": 155}, "ground_state": {"method": "r²SCAN", "program": "dft", "energy_above_hull_meV_per_atom": 24, "magnetic_order": "antiferromagnetic"}, "notes_on_the_results": {"notes": ["With 2% less and more volume (steps of 0.02 in ln V), and the shape and atoms relaxed, in the same magnetic order, the pressure changes by +3.29 and −2.91 GPa, which is a bulk modulus of 155 GPa. Each 1% of volume changes a by 0.35% and c by 0.31%.", "The integral of the spin density's size, which is 0.51 μB per atom, changes by −8.21% when squeezed and by +8.13% when stretched, so d ln m/d ln V is 4.09.", "The remaining notes are on the crystal's structure and ground state.", "In its magnetic order, a distortion strains the crystal by up to 2.2%, which is averaged out in the structure that is given."]}, "run_times": {"this_property": ["r²SCAN relaxation in a fixed cell, 6 runs (16 atoms, 504 k-points, spin-polarised): from 32 s (2 steps) to 53 s (3 steps) on 16 vCPUs (AMD EPYC), summing to 4.5 min."]}}